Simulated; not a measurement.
{"title": "H₂(g) + CH₃* → H* + CH₄(g), at a surface Al atom on AlSb(110)", "sort": "exchange with a surface group", "process": "epitaxy on AlSb from the vapour, or its doping, pretreatment or contamination", "equation": "H₂(g) + CH₃* → H* + CH₄(g)", "surface": "AlSb(110): unreconstructed, and the face of cleavage rather than the usual one of growth. It is clean but for the reacting site. The site is two bonded surface atoms (Al and Sb), of which the first bears CH₃ and the second H. The step takes place at the first of those two atoms. In the equation, * marks a group on the surface.", "molecules": ["hydrogen"], "series": [{"series": "exchange with a surface group, as the crystal changes (reaction: H₂(g) + CH₃* → H* + CH₄(g); face: (110); cover of the other sites: none; other atom's group: H)", "what_changes": "the crystal", "here": "AlSb, at a surface Al atom"}, {"series": "exchange with a surface group, as the reaction changes (crystal: AlSb; face: (110); cover of the other sites: none; other atom's group: H; at a surface Al atom)", "what_changes": "the reaction", "here": "H₂(g) + CH₃* → H* + CH₄(g)"}], "method": {"slab": "The slab has 5 atomic layers, and was built at the bulk's r²SCAN+rVV10 lattice constants. Its lowest layer is held, as is the underside's ending of H. The top's reconstruction and cover were chosen, and weren't tested against others. For this record DFT relaxed all but the 24 held atoms of the slab's 77 (Al₃₀Sb₃₀CH₁₆), in a periodic cell of 13.06 by 12.32 Å at 90° (1.61 nm²) that is 27.5 Å high.", "dft": "Plane-wave PAW DFT in our DFT code, with a cutoff of 510 eV (around which the plane waves fade out), a 2×2 mesh of k-points shifted from Γ by 0.5 and 0.5 of a step, Gaussian smearing of 0.02 eV and a dipole correction. Each gas is one molecule in a box, at the same cutoff. Structures were converged on r²SCAN+rVV10's own forces, to 0.03 eV/Å unless a doubt says otherwise, by our optimiser, in which a learned potential only chooses the next point. Each energy is then a single point with a search for lower electronic states, magnetic ones included. The values in HSE06-D3(BJ), rev-vdW-DF2, RPBE and ωB97M-V are such single points on r²SCAN+rVV10's structures, and not those methods' own minima or saddles. RPBE has no dispersion term, so can put a state that dispersion binds, as it does a large adsorbed molecule, far too high.", "search": "Paths were searched with the potential PET-MAD (PET-MAD-S 1.6, learned from r²SCAN without spin), with D3(BJ) added. From 2 choices of reacting atoms it relaxed 97 poses with the bonds half made, tried to climb from 3 of them to saddles, and drove the bonds from 10 other starts, and found 11 paths, repeats included. A first search, which drew the gas to the group's own site, gave a higher path. This one drew it to the bare atoms beside that site. 3 of the lowest paths were then tried in DFT. The record gives one that runs downhill from the gas if there is one, and otherwise the lowest, preferring those without side reactions. Each saddle has a negative curvature in DFT, and was followed down on both sides. A lower path, or another reaction altogether, may exist. Any barrier between the gas and the path's start wasn't searched for in DFT.", "zero_point_terms": "They are harmonic, from the vibrations of 14 atoms at and around the reacting bonds, with all the others held. Each is for r²SCAN+rVV10's own states, and needn't suit a method whose value is between others.", "warnings": "The optimiser's points go through the program's interface for dynamics, which can warn of a trajectory's energy whenever the search jumps to an unrelated structure. A real change of electronic state at a given structure shows against its single point, and is then listed as a doubt."}, "known_errors": ["This sort of step hasn't been checked against measurements. Where 17 of our saddles' energies from the gas were set against experiments, mostly for small molecules on silicon and metals, r²SCAN+rVV10 was off by 0.38 eV on average (70% of their mean size), and too low in 16. On the same structures the error was 0.30 eV (55%) in rev-vdW-DF2, 0.28 eV (51%) in RPBE.", "In 94 random steps of this kind, a second search with two to four times the tries found a path more than 0.1 eV lower, or one with no barrier, in 6, where barriers averaged 1.0 eV. Six slower ones hadn't ended, and neither search can find a mechanism that wasn't among its routes.", "On our structures, mostly of non-metals, VASP's single points repeated 133 of r²SCAN+rVV10's barriers to 0.008 eV on average (1% of their mean size), and 159 reaction energies to 0.012 eV (1%). A finer k-mesh moved such values by under 0.01 eV on average (under 1%), and by 0.17 eV at most.", "Energies are electronic ones, extrapolated to no smearing, with no zero-point, thermal or entropy terms and no spin–orbit coupling. They hold for this slab and coverage, and the slab's size wasn't varied for this case."], "reacting_bonds": {"site_and_mechanism": "the molecule's H atom bonds to the surface group's C atom, and the rest of the molecule stays on the surface", "bonds_to_form": ["H79–C74"], "bonds_to_break": ["H78–H79", "Al8–C74"], "pairs_that_the_search_drew_together": ["H78–Al9"]}, "outcome": "One saddle was found on the path.", "values": [{"quantity": "barrier", "definition": "The energy of the saddle less that of the path's start.", "eV": {"r²SCAN+rVV10": 1.25, "HSE06-D3(BJ)": 1.32, "rev-vdW-DF2": 1.25, "RPBE": 1.36, "ωB97M-V": 1.58}, "agreement": "The slab's 4 methods with dispersion span 0.33 eV, or 26% of r²SCAN+rVV10's value.", "zero_point_term_to_add_eV": {"r²SCAN+rVV10": 0.02}}, {"quantity": "saddle's energy from the gas", "definition": "The energy of the saddle less that of the reactants apart. It's negative where the saddle lies below the gas's level.", "eV": {"r²SCAN+rVV10": 1.16, "HSE06-D3(BJ)": 1.18, "rev-vdW-DF2": 1.19, "RPBE": 1.41, "ωB97M-V": 1.44}, "agreement": "The slab's 4 methods with dispersion agree on the sign, and span 0.28 eV, or 24% of r²SCAN+rVV10's value. RPBE, without dispersion, has the same sign as r²SCAN+rVV10.", "zero_point_term_to_add_eV": {"r²SCAN+rVV10": 0.07}}, {"quantity": "reverse barrier", "definition": "The energy of the saddle less that of the path's end.", "eV": {"r²SCAN+rVV10": 1.27, "HSE06-D3(BJ)": 1.33, "rev-vdW-DF2": 1.27, "RPBE": 1.41, "ωB97M-V": 1.58}, "agreement": "The slab's 4 methods with dispersion span 0.31 eV, or 24% of r²SCAN+rVV10's value.", "zero_point_term_to_add_eV": {"r²SCAN+rVV10": -0.11}}, {"quantity": "largest rise", "definition": "Each method's own largest rise from one state to a later one, between the reactants and the products, among the states that it calculated. In r²SCAN+rVV10 it's from the path's start to the saddle.", "eV": {"r²SCAN+rVV10": 1.25, "HSE06-D3(BJ)": 1.32, "rev-vdW-DF2": 1.25, "RPBE": 1.41, "ωB97M-V": 1.58}, "agreement": "The slab's 4 methods with dispersion span 0.33 eV, or 26% of r²SCAN+rVV10's value.", "zero_point_term_to_add_eV": {"r²SCAN+rVV10": 0.02}}, {"quantity": "adsorption energy", "definition": "The energy of the path's start less that of the reactants apart. It's negative where the gas binds, before it reacts. Only places near the reacting sites were searched.", "eV": {"r²SCAN+rVV10": -0.09, "HSE06-D3(BJ)": -0.14, "rev-vdW-DF2": -0.07, "RPBE": 0.05, "ωB97M-V": -0.14}, "agreement": "The slab's 4 methods with dispersion agree on the sign, and span 0.07 eV. RPBE, without dispersion, has the opposite sign to r²SCAN+rVV10.", "zero_point_term_to_add_eV": {"r²SCAN+rVV10": 0.05}}, {"quantity": "reaction energy", "definition": "The energy of the products apart less that of the reactants apart. It's negative where the step releases energy. The surface after was relaxed from this path's end, and may not be in its lowest form.", "eV": {"r²SCAN+rVV10": 0.1, "HSE06-D3(BJ)": 0.12, "rev-vdW-DF2": 0.09, "RPBE": -0.11, "ωB97M-V": 0.14}, "agreement": "The slab's 4 methods with dispersion agree on the sign, and span 0.05 eV. RPBE, without dispersion, has the opposite sign to r²SCAN+rVV10.", "zero_point_term_to_add_eV": {"r²SCAN+rVV10": 0.16}}, {"quantity": "reaction energy to the lowest product found", "definition": "The same equation's energy, to the lowest product of a separate search over sites and conformers, which a learned potential proposed and DFT relaxed. The only path that was found to it lay higher. This case's series take this value. Its route or site, before it relaxed: the product of the first search's path. In it Al8 is bonded to H78, Sb5, Sb20 and Sb4; H78 is bonded to Al8.", "eV": {"r²SCAN+rVV10": -0.18, "HSE06-D3(BJ)": -0.18, "rev-vdW-DF2": -0.17, "RPBE": -0.38, "ωB97M-V": -0.17}, "agreement": "The slab's 4 methods with dispersion agree on the sign, and span 0.01 eV, or 6% of r²SCAN+rVV10's value. RPBE, without dispersion, has the same sign as r²SCAN+rVV10."}, {"quantity": "reaction energy before anything leaves", "definition": "The energy of the path's end less that of the reactants apart.", "eV": {"r²SCAN+rVV10": -0.11, "HSE06-D3(BJ)": -0.15, "rev-vdW-DF2": -0.09, "RPBE": 0.0, "ωB97M-V": -0.14}, "agreement": "The slab's 4 methods with dispersion agree on the sign, and span 0.06 eV, or 55% of r²SCAN+rVV10's value.", "zero_point_term_to_add_eV": {"r²SCAN+rVV10": 0.18}}, {"quantity": "desorption energy of what leaves", "definition": "The energy of the products apart less that of the path's end. It includes the surface's relaxation afterwards, and no barrier to it was searched for.", "eV": {"r²SCAN+rVV10": 0.21, "HSE06-D3(BJ)": 0.27, "rev-vdW-DF2": 0.18, "RPBE": -0.11, "ωB97M-V": 0.28}, "agreement": "The slab's 4 methods with dispersion agree on the sign, and span 0.10 eV, or 48% of r²SCAN+rVV10's value. RPBE, without dispersion, has the opposite sign to r²SCAN+rVV10.", "zero_point_term_to_add_eV": {"r²SCAN+rVV10": -0.03}}], "rate_constants": {"about": "log₁₀ of rates in s⁻¹ over one saddle at one site, by harmonic transition-state theory. Each takes its method's energies, and r²SCAN+rVV10's quantum vibrations of the atoms that the zero-point terms cover, with those under 50 cm⁻¹ raised to that. The spread is that of the methods with dispersion. It isn't the whole error, since tunnelling, other paths, anharmonic motion and the other atoms' entropy are left out. None is given where a barrier is too low for the theory, or from a molecule that the method binds by under 3kT. They haven't been checked against measurements, and aren't rates of growth or etching.", "tables": [{"of": "From the gas over the saddle. It's for a free site and an ideal gas at 1 Torr, and holds while adsorbed molecules mostly desorb again. None is given where they would mostly fill the site.", "rates": [{"celsius": 400, "log10_per_second": {"r²SCAN+rVV10": -5.6, "HSE06-D3(BJ)": -5.7, "rev-vdW-DF2": -5.8, "RPBE": -7.5, "ωB97M-V": -7.7}, "spread_in_decades": 2.1}, {"celsius": 550, "log10_per_second": {"r²SCAN+rVV10": -4.0, "HSE06-D3(BJ)": -4.1, "rev-vdW-DF2": -4.2, "RPBE": -5.5, "ωB97M-V": -5.7}, "spread_in_decades": 1.7}, {"celsius": 700, "log10_per_second": {"r²SCAN+rVV10": -2.9, "HSE06-D3(BJ)": -3.0, "rev-vdW-DF2": -3.0, "RPBE": -4.2, "ωB97M-V": -4.3}, "spread_in_decades": 1.4}]}, {"of": "Backwards from the path's end over the saddle. The molecule can desorb instead, so this doesn't rank gases by how readily they react.", "rates": [{"celsius": 400, "log10_per_second": {"r²SCAN+rVV10": 2.1, "HSE06-D3(BJ)": 1.6, "rev-vdW-DF2": null, "RPBE": null, "ωB97M-V": -0.2}}, {"celsius": 550, "log10_per_second": {"r²SCAN+rVV10": null, "HSE06-D3(BJ)": 3.3, "rev-vdW-DF2": null, "RPBE": null, "ωB97M-V": 1.7}}]}]}, "states": {"about": "All of these are r²SCAN+rVV10's, unless a key names another method. An atom's number is its place in the cell, and a bonded neighbour is any atom within about 1.3 times the sum of the covalent radii, which at a saddle can be a mere contact. Energies count from the surface before the step, with any arriving gas far away. An imaginary wavenumber is from DFT's curvature along a direction that the optimiser's model gave, so its size is a lower limit. Stiff vibrations are the harmonic ones above 1300 cm⁻¹, of the atoms around the reacting bonds alone. A slab's gap and edges are those of the whole thin slab at its k-points, surface states and underside included, so they aren't the material's own. Those points omit Γ, so they can overstate even the slab's gap, and serve only to compare states. Where a molecule has no bound empty level, its LUMO is a state of its box. The dipole is the whole cell's, and is positive where its positive end is on top.", "in_order": [{"state": "the surface before the step", "is": "a minimum", "lengths_Å": {"Al8–C74": 1.96}, "stiff_vibrations_per_cm": [1437, 1438, 1943, 3002, 3083, 3089], "bonded_neighbours_Å": {"Al8": "C74 1.96, Sb5 2.68, Sb20 2.69, Sb4 2.77", "Al9": "Sb5 2.61, Sb21 2.65, Sb6 2.65", "C74": "H75 1.09, H77 1.09, H76 1.09, Al8 1.96"}, "bader_charges_e": {"Al8": 2.02, "Al9": 1.66, "C74": -0.75}, "gap_eV": {"r²SCAN+rVV10": 1.49, "HSE06-D3(BJ)": 1.82}, "band_edges_from_the_vacuum_eV": {"r²SCAN+rVV10": {"highest_filled": -5.28, "lowest_empty": -3.79}, "HSE06-D3(BJ)": {"highest_filled": -5.45, "lowest_empty": -3.63}}, "dipole_e_Å": 0.18}, {"state": "the arriving gas", "is": "a molecule of H₂", "lengths_Å": {"H78–H79": 0.74}, "stiff_vibrations_per_cm": [4431], "bonded_neighbours_Å": {"H78": "H79 0.74", "H79": "H78 0.74"}, "bader_charges_e": {"H78": 0.0, "H79": 0.0}, "homo_lumo_gap_eV": {"r²SCAN+rVV10": 10.91, "HSE06-D3(BJ)": 11.48}}, {"state": "the path's start", "is": "a minimum", "energy_eV": -0.09, "lengths_Å": {"H79–C74": 3.98, "H78–H79": 0.75, "Al8–C74": 1.96, "H78–Al9": 2.71}, "stiff_vibrations_per_cm": [1437, 1439, 1939, 3008, 3082, 3089, 4298], "bonded_neighbours_Å": {"Al8": "C74 1.96, Sb5 2.68, Sb20 2.69, Sb4 2.77", "Al9": "Sb5 2.61, Sb21 2.65, Sb6 2.65", "C74": "H75 1.09, H76 1.09, H77 1.09, Al8 1.96", "H78": "H79 0.75", "H79": "H78 0.75"}, "bader_charges_e": {"Al8": 2.02, "Al9": 1.69, "C74": -0.75, "H78": -0.01, "H79": -0.01, "sum over the atoms from the gas": -0.02}, "gap_eV": {"r²SCAN+rVV10": 1.51, "HSE06-D3(BJ)": 1.84}, "dipole_e_Å": 0.23}, {"state": "the saddle", "is": "a saddle", "energy_eV": 1.16, "lengths_Å": {"H79–C74": 1.47, "H78–H79": 1.0, "Al8–C74": 2.11, "H78–Al9": 1.8}, "angles_deg": {"H78–H79–C74": 161, "Al8–C74–H79": 77}, "imaginary_wavenumber_per_cm": 1048, "stiff_vibrations_per_cm": [1370, 1443, 1458, 1536, 1933, 2858, 3040, 3117], "bonded_neighbours_Å": {"Al8": "C74 2.11, Sb5 2.61, Sb20 2.68, Sb4 2.83", "Al9": "H78 1.80, Sb5 2.64, Sb21 2.68, Sb6 2.74", "C74": "H76 1.09, H77 1.09, H75 1.11, Al8 2.11", "H78": "H79 1.00, Al9 1.80", "H79": "H78 1.00"}, "bader_charges_e": {"Al8": 1.92, "Al9": 1.8, "C74": -0.68, "H78": -0.54, "H79": 0.26}, "gap_eV": {"r²SCAN+rVV10": 1.53, "HSE06-D3(BJ)": 1.86}, "dipole_e_Å": 0.37}, {"state": "the path's end", "is": "a minimum", "energy_eV": -0.11, "lengths_Å": {"H79–C74": 1.09, "H78–H79": 3.07, "Al8–C74": 3.07, "H78–Al9": 1.59}, "bonded_neighbours_Å": {"Al8": "Sb5 2.57, Sb20 2.63, Sb4 2.69", "Al9": "H78 1.59, Sb21 2.70, Sb5 2.72, Sb6 2.72", "C74": "H79 1.09, H76 1.09, H77 1.09, H75 1.10", "H78": "Al9 1.59", "H79": "C74 1.09"}, "bader_charges_e": {"Al8": 1.7, "Al9": 1.95, "C74": -0.03, "H78": -0.74, "H79": 0.03}, "gap_eV": {"r²SCAN+rVV10": 1.55, "HSE06-D3(BJ)": 1.87}, "dipole_e_Å": 0.23}, {"state": "the surface after the step", "is": "a minimum", "lengths_Å": {"H78–Al9": 1.59}, "stiff_vibrations_per_cm": [1872, 1957], "bonded_neighbours_Å": {"Al8": "Sb5 2.57, Sb20 2.62, Sb4 2.69", "Al9": "H78 1.59, Sb21 2.70, Sb6 2.72, Sb5 2.72", "H78": "Al9 1.59"}, "bader_charges_e": {"Al8": 1.66, "Al9": 1.95, "H78": -0.74}, "gap_eV": {"r²SCAN+rVV10": 1.53, "HSE06-D3(BJ)": 1.85}, "band_edges_from_the_vacuum_eV": {"r²SCAN+rVV10": {"highest_filled": -5.39, "lowest_empty": -3.87}, "HSE06-D3(BJ)": {"highest_filled": -5.55, "lowest_empty": -3.7}}, "dipole_e_Å": 0.1}, {"state": "the leaving gas", "is": "a molecule of CH₄", "lengths_Å": {"H79–C74": 1.09}, "bonded_neighbours_Å": {"C74": "H77 1.09, H75 1.09, H76 1.09, H79 1.09", "H79": "C74 1.09"}, "bader_charges_e": {"C74": 0.02, "H79": -0.01}, "homo_lumo_gap_eV": {"r²SCAN+rVV10": 9.74, "HSE06-D3(BJ)": 10.18}}]}, "structures": {"about": "Positions in Å of the reacting groups and the atoms that hold them, with the vacuum along +z. The slab is periodic in its plane, so two bonded atoms may be printed a cell apart. The minima and saddles are r²SCAN+rVV10's.", "the path's start": "Sb4 2.23 4.65 15.95; Sb5 6.52 4.30 16.39; Sb6 10.84 4.29 16.40; Al8 4.56 6.11 16.24; Al9 8.66 5.62 15.67; Sb20 4.37 7.57 13.99; Sb21 8.69 7.62 13.94; C74 4.38 7.16 17.89; H75 3.50 7.81 17.87; H76 4.28 6.49 18.75; H77 5.26 7.79 18.05; H78 8.93 7.49 17.62; H79 8.35 7.08 17.88", "the saddle": "Sb4 2.28 4.76 16.01; Sb5 6.54 3.99 16.29; Sb6 10.73 4.43 16.48; Al8 4.84 5.95 16.04; Al9 8.43 5.81 15.95; Sb20 4.42 7.59 13.97; Sb21 8.67 7.58 13.95; C74 5.23 7.14 17.74; H75 4.12 7.20 17.63; H76 5.42 6.60 18.66; H77 5.49 8.20 17.84; H78 7.56 6.91 17.08; H79 6.57 6.95 17.17", "the path's end": "Sb4 2.17 4.67 15.92; Sb5 6.61 4.27 16.42; Sb6 10.80 4.29 16.44; Al8 4.63 5.74 15.68; Al9 8.69 6.00 16.20; Sb20 4.39 7.66 13.89; Sb21 8.71 7.55 13.99; C74 4.63 7.36 18.28; H75 4.19 7.61 17.31; H76 4.28 6.39 18.63; H77 4.30 8.14 18.97; H78 8.67 6.99 17.45; H79 5.72 7.36 18.21"}, "run_times": ["relaxations with the learned potential PET-MAD and D3(BJ) (77 atoms): 35 s on 8 vCPUs (AMD EPYC).", "search for the step's paths with the learned potential PET-MAD and D3(BJ), 2 runs (79 atoms): 543 to 1,101 s each on 16 vCPUs (AMD EPYC).", "r²SCAN+rVV10 relaxation in our DFT code, with the learned potential PET-MAD choosing the steps, 9 runs (74 to 79 atoms): 49 to 356 s each on 16 vCPUs (AMD EPYC, Intel Xeon).", "r²SCAN+rVV10 single point in our DFT code, with a search for lower electronic states, 15 runs (74 to 79 atoms): 132 to 464 s each on 16 vCPUs (AMD EPYC, Intel Xeon).", "r²SCAN+rVV10 relaxation of a molecule in our DFT code, with the learned potential PET-MAD choosing the steps, 3 runs (2 to 5 atoms): 15 to 32 s each on 8 vCPUs (AMD EPYC, Intel Xeon).", "r²SCAN+rVV10 single point of a molecule in our DFT code, with a search for lower electronic states, 3 runs (2 to 5 atoms): 18 to 31 s each on 8 vCPUs (AMD EPYC, AMD EPYC 9755, Intel Xeon).", "r²SCAN+rVV10 search for saddles and their ends in our DFT code, with the learned potential PET-MAD choosing the steps, 2 runs (79 atoms): 1,389 to 2,399 s each on 16 vCPUs (Intel Xeon).", "rev-vdW-DF2 single point of a molecule in our DFT code, with a search for lower electronic states, 3 runs (2 to 5 atoms): 9 to 15 s each on 8 vCPUs (AMD EPYC, AMD EPYC 9755).", "RPBE single point of a molecule in our DFT code, with a search for lower electronic states, 3 runs (2 to 5 atoms): 6 to 8 s each on 8 vCPUs (AMD EPYC, AMD EPYC 9755).", "HSE06-D3(BJ) single point of a molecule in our DFT code, with a search for lower electronic states, 3 runs (2 to 5 atoms): 9 to 16 s each on 8 vCPUs (AMD EPYC, AMD EPYC 9755).", "ωB97M-V single point of a molecule in our DFT code, with a search for lower electronic states, 3 runs (2 to 5 atoms): 22 to 49 s each on 8 vCPUs (AMD EPYC, AMD EPYC 9755).", "rev-vdW-DF2 single point in our DFT code, with a search for lower electronic states, 2 runs (74 to 77 atoms): 124 to 152 s each on 16 vCPUs (Intel Xeon).", "RPBE single point in our DFT code, with a search for lower electronic states, 2 runs (74 to 77 atoms): 72 to 125 s each on 16 vCPUs (AMD EPYC, Intel Xeon).", "HSE06-D3(BJ) single point in our DFT code, with a search for lower electronic states (77 atoms): 1,175 s on 16 vCPUs (Intel Xeon).", "ωB97M-V single point in our DFT code, with a search for lower electronic states (77 atoms): 2,662 s on 16 vCPUs (AMD EPYC).", "rev-vdW-DF2 single points on 4 structures in our DFT code, with a search for lower electronic states, 2 runs (79 atoms): 260 to 560 s each on 16 vCPUs (AMD EPYC, Intel Xeon).", "RPBE single points on 4 structures in our DFT code, with a search for lower electronic states, 2 runs (79 atoms): 288 to 358 s each on 16 vCPUs (AMD EPYC).", "HSE06-D3(BJ) single points on 4 structures in our DFT code, with a search for lower electronic states, 2 runs (79 atoms): 81 to 108 s each on one H100.", "ωB97M-V single points on 4 structures in our DFT code, with a search for lower electronic states, 2 runs (79 atoms): 267 to 278 s each on one H100.", "r²SCAN+rVV10 force constants by finite differences in our DFT code, 10 runs (74 to 79 atoms): 549 to 2,468 s each on 16 vCPUs (AMD EPYC, AMD EPYC 9755, Intel Xeon).", "r²SCAN+rVV10 force constants by finite differences in our DFT code, 3 runs (2 to 5 atoms): 22 to 87 s each on 8 vCPUs (AMD EPYC, AMD EPYC 9755).", "search for the lowest product with the learned potential PET-MAD and D3(BJ) (79 atoms): 185 s on 16 vCPUs (AMD EPYC).", "HSE06-D3(BJ) single point in our DFT code, with a search for lower electronic states (74 atoms): 28 s on one H100.", "ωB97M-V single point in our DFT code, with a search for lower electronic states (74 atoms): 73 s on one H100."]}